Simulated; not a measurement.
{"property": "core-level binding energies and their shifts (XPS)", "surface": "amorphous SiO₂ with 4.1 Si–CH₃ per nm²", "species": "Si(nPr)(OMe)3 (trimethoxy(propyl)silane), adsorbed whole. No atom of it is within bonding distance of the surface, and it has no ordinary hydrogen bond.", "structure_from": "r²SCAN+rVV10 in our DFT code relaxed it, after a search with a learned potential. It's the lowest structure found in which the adsorbate stays whole, and its reactions, which may lead lower, weren't searched for. In that functional it lies at -0.72 eV from the clean slab and the free adsorbate.", "series": ["Core levels after adsorption of Si(nPr)(OMe)3 on the metals, nitrides and oxides that meet in selective deposition, changing the surface", "Core levels after adsorption of Si(nPr)(OMe)3 on amorphous SiO₂, changing how the surface is ended"], "slab": "The slab was cut from a glass that the learned potential PET-MAD-S 1.6 quenched from the melt, and that r²SCAN+rVV10 relaxed to zero stress. Its lower part is held, and the cut bonds there are capped with H or OH. That potential chose which silanols to condense, and annealed the top, and r²SCAN+rVV10 then chose among several forms. CH₃ took the place of every silanol's OH, and one Si bears two. Here its cell has 57 O, 30 Si, 40 H and 12 C in all, on 1.45 nm², which makes 0.69 of the added species per nm². This is one patch of 1.5 nm² of one glass, whose sites differ from each other and from other patches'. It has strained small rings, and hollows about 5 Å deep. Its CH₃ are crowded, so taking one off can also release strain.", "definition": "A binding energy is the energy that takes one electron out of that atom's core shell, with the other electrons relaxed and the nuclei held, as in the main line of an X-ray photoelectron spectrum (XPS). It counts from the clean face's vacuum level, with the substrate's own lines held where they are on the clean face, as spectra are aligned in practice. A measured spectrum counts from the sample's Fermi level, and so lies several eV lower, so it's the distances between the lines here, the substrate's included, that compare with one. A shift is this line less the other, so that a positive one is a higher binding energy. Its initial-state part is the change in the depth of the shell's Kohn–Sham level without a hole, and its final-state part is the rest, which is negative where the hole is better screened. Satellites, multiplets and vibrations are left out.", "method": "Plane-wave PAW DFT in VASP 6.6.1, in r²SCAN, HSE06 and PBEsol, all on that one structure, with a cutoff of 450 eV, real-space projectors, Gaussian smearing of 0.05 eV, the Γ point, and the Coulomb kernel cut off across the vacuum. The PAW files are O, Si_GW, H and C. Each energy is the difference of two self-consistent total energies, with and without the hole (ΔSCF). The hole is spherical and has no spin, and the rest of the core is frozen. The runs have no spin. The electron leaves the slab. Our own classical correction turns the thin slab, with a hole in every cell, into a thick solid with one hole. It treats the hole as a charge in a layered dielectric (after Komsa and Pasquarello, Phys. Rev. Lett. 110, 095505, 2013), whose permittivity is the slab's own answer to a field in r²SCAN. With a hole the bands' fillings are held, with few or no empty bands, so VASP's warnings of too few bands and of their order are expected. The energy is minimised until a step gains under 3 meV, or for at most 16 steps (twice, if those still gain over 30), in PBEsol from the ground state's orbitals, and then in each other functional from the last one's. That aims at the state which grows out of the ground state, though where the hole pulls an empty level down, electrons can drift into it. Charges are Bader's, from critic2, and count the hole's own. They're only a rough guide to a shift, since a hole makes its atom's basin swell, and the border between two atoms of one element moves easily. So a species' gain of Bader electrons overstates what the hole draws from the slab, most of all where its atom is bonded to the surface. A bond here is a distance within about 0.4 Å of the sum of two covalent radii.", "scale": "The calculation gives only differences, so each functional is made to match one measured line of each element, which no shift depends on: Si 2p3/2 at 107.1 eV in SiH4 gas (our estimate from the 107.3 eV that Ozaki et al., 2016 give for Si 2p, which we take for the doublet's centre); O 1s at 539.9 eV in H2O gas (as given by Ozaki et al., 2016); C 1s at 290.84 eV in CH4 gas (as given by Wang and Chong, 2025).", "known_errors": "Our lab check was on OH, water and small molecules on oxides, half of them on TiO₂. r²SCAN missed 14 measured shifts between two lines of one element in one sample by 0.30 eV on average, or 11% of their mean size (HSE06 by 0.31 eV and PBEsol by 0.29 eV), and by 1.1 at most, and had the right sign in 14 of the 14 of 0.2 eV or more. It missed 4 distances between lines of unlike elements by 0.34 eV on average, or 0.16% (HSE06 by 0.26 eV and PBEsol by 0.53 eV), and by 0.5 at most. That met our own marks. It had no case like this one, with such a species on this sort of substrate, so these values' errors may be larger. On the molecules by which we chose the PAW files, r²SCAN's shifts differed on average from those of all-electron PySCF, whose whole core relaxes, by 0.18 eV for Si (7%; 6 molecules; 0.11 eV in the final-state part alone), 0.03 eV for O (2%; 8 molecules; 0.05 eV in the final-state part alone) and 0.05 eV for C (1%; 10 molecules; 0.03 eV in the final-state part alone). In tests on a few insulators and semiconductors, a line moved by 0.03 eV on average and 0.16 at most with the holes twice as far apart, at the same coverage (21 holes, in PBEsol); by 0.03 eV on average and 0.10 at most with a thicker slab (9 holes, in PBEsol); by 0.01 eV on average and 0.08 at most with a finer k-mesh (15 holes, in PBEsol); by 0.03 eV on average and 0.13 at most with a cutoff of 600 eV and exact projectors (9 holes, in r²SCAN). Between our thin slabs of one compound, the distance of the substrate's own lines from each other varies by up to about 0.4 eV (0.7 in SrTiO₃). No shift of a surface species from a free molecule was checked against measurements, and such a one also has the error of the face's vacuum level. The lines are for this coverage, and include the field of the species in the other cells. In three PBEsol tests outside metals, a quarter of the coverage moved a line by 0.14 to 0.37 eV, or 14 to 27% of the species' change to the vacuum level. A line also depends on its structure: bonds 0.02 Å shorter moved one molecule's Hf 4f by 0.22 eV.", "substrate": {"about": "Its own lines are of a hole on one atom near the clean slab's middle, which is only 5 Å under its outermost atoms, moved by their initial-state shifts to the mean of that element's atoms there.", "binding_energy_eV": {"Si 2p3/2": {"r²SCAN": 108.09, "HSE06": 108.1, "PBEsol": 107.83}, "O 1s": {"r²SCAN": 537.34, "HSE06": 537.28, "PBEsol": 537.31}}, "standard_deviation_of_those_atoms'_levels_in_r²SCAN_eV": {"Si": 0.22, "O": 0.18}, "electronic_permittivity_in_the_slab's_middle_in_r²SCAN": 2.3, "change_of_the_vacuum_level_from_the_clean_face's_in_r²SCAN_eV": 0.05}, "lines": [{"line": "Si 2p3/2", "atom": "Si1", "which_is": "Si in Si(nPr)(OMe)3 (which has no bond to the surface), bonded to 3 O and C", "atoms_like_it_with_itself": 1, "bond_lengths_ang": {"O": [1.63, 1.63, 1.64], "C": [1.85]}, "height_over_the_clean_face's_outermost_heavy_atom_ang": 1.1, "binding_energy_eV": {"r²SCAN": 106.43, "HSE06": 106.47, "PBEsol": 106.3}, "shifts": [{"from": "the substrate's own line", "eV": {"r²SCAN": -1.66, "HSE06": -1.63, "PBEsol": -1.53}, "initial-state_part_in_r²SCAN_eV": -1.64, "final-state_part_in_r²SCAN_eV": -0.02}, {"from": "free Si(nPr)(OMe)3's Si bonded to 3 O and C", "eV": {"r²SCAN": -0.7, "HSE06": -0.7, "PBEsol": -0.73}, "initial-state_part_in_r²SCAN_eV": -0.08, "final-state_part_in_r²SCAN_eV": -0.62}], "in_r²SCAN": {"bader_charge_without_and_with_the_hole_e": [3.09, 2.92], "species'_gain_of_bader_electrons_with_the_hole": 0.04, "correction_for_the_hole's_images_already_included_eV": 2.49}}, {"line": "O 1s", "atom": "O2", "which_is": "O in Si(nPr)(OMe)3 (which has no bond to the surface), bonded to C and Si", "atoms_like_it_with_itself": 3, "bond_lengths_ang": {"C": [1.42], "Si": [1.63]}, "height_over_the_clean_face's_outermost_heavy_atom_ang": 2.1, "binding_energy_eV": {"r²SCAN": 537.13, "HSE06": 537.11, "PBEsol": 537.2}, "shifts": [{"from": "the substrate's own line", "eV": {"r²SCAN": -0.21, "HSE06": -0.17, "PBEsol": -0.11}, "initial-state_part_in_r²SCAN_eV": -0.55, "final-state_part_in_r²SCAN_eV": 0.34}, {"from": "free Si(nPr)(OMe)3's O bonded to C and Si", "eV": {"r²SCAN": -0.66, "HSE06": -0.64, "PBEsol": -0.69}, "initial-state_part_in_r²SCAN_eV": -0.08, "final-state_part_in_r²SCAN_eV": -0.58}], "in_r²SCAN": {"bader_charge_without_and_with_the_hole_e": [-1.38, -0.77], "species'_gain_of_bader_electrons_with_the_hole": 0.04, "range_of_the_like_atoms'_initial-state_shifts_from_this_one_eV": [-0.03, 0.09], "correction_for_the_hole's_images_already_included_eV": 2.55}}, {"line": "C 1s", "atom": "C3", "which_is": "C in Si(nPr)(OMe)3 (which has no bond to the surface), bonded to 3 H and O", "atoms_like_it_with_itself": 3, "bond_lengths_ang": {"H": [1.09, 1.09, 1.09], "O": [1.42]}, "height_over_the_clean_face's_outermost_heavy_atom_ang": 1.8, "binding_energy_eV": {"r²SCAN": 291.41, "HSE06": 291.44, "PBEsol": 291.32}, "shifts": [{"from": "free Si(nPr)(OMe)3's C bonded to 3 H and O", "eV": {"r²SCAN": -0.68, "HSE06": -0.67, "PBEsol": -0.71}, "initial-state_part_in_r²SCAN_eV": -0.07, "final-state_part_in_r²SCAN_eV": -0.61}], "in_r²SCAN": {"bader_charge_without_and_with_the_hole_e": [0.49, -0.58], "species'_gain_of_bader_electrons_with_the_hole": 0.03, "range_of_the_like_atoms'_initial-state_shifts_from_this_one_eV": [-0.22, 0.25], "correction_for_the_hole's_images_already_included_eV": 2.55}}, {"line": "C 1s", "atom": "C4", "which_is": "C in Si(nPr)(OMe)3 (which has no bond to the surface), bonded to 2 H, C and Si", "atoms_like_it_with_itself": 1, "bond_lengths_ang": {"H": [1.1, 1.1], "C": [1.53], "Si": [1.85]}, "height_over_the_clean_face's_outermost_heavy_atom_ang": 1.8, "binding_energy_eV": {"r²SCAN": 289.04, "HSE06": 289.09, "PBEsol": 289.12}, "shifts": [{"from": "free Si(nPr)(OMe)3's C bonded to 2 H, C and Si", "eV": {"r²SCAN": -0.74, "HSE06": -0.74, "PBEsol": -0.78}, "initial-state_part_in_r²SCAN_eV": -0.14, "final-state_part_in_r²SCAN_eV": -0.6}], "in_r²SCAN": {"bader_charge_without_and_with_the_hole_e": [-0.73, -1.41], "species'_gain_of_bader_electrons_with_the_hole": 0.04, "correction_for_the_hole's_images_already_included_eV": 2.54}}, {"line": "C 1s", "atom": "C5", "which_is": "C in Si(nPr)(OMe)3 (which has no bond to the surface), bonded to 2 H and 2 C", "atoms_like_it_with_itself": 1, "bond_lengths_ang": {"H": [1.09, 1.1], "C": [1.52, 1.53]}, "height_over_the_clean_face's_outermost_heavy_atom_ang": 1.1, "binding_energy_eV": {"r²SCAN": 289.59, "HSE06": 289.61, "PBEsol": 289.61}, "shifts": [{"from": "free Si(nPr)(OMe)3's C bonded to 2 H and 2 C", "eV": {"r²SCAN": -0.99, "HSE06": -0.98, "PBEsol": -1.02}, "initial-state_part_in_r²SCAN_eV": -0.29, "final-state_part_in_r²SCAN_eV": -0.7}], "in_r²SCAN": {"bader_charge_without_and_with_the_hole_e": [0.05, -1.09], "species'_gain_of_bader_electrons_with_the_hole": 0.04, "correction_for_the_hole's_images_already_included_eV": 2.49}}, {"line": "C 1s", "atom": "C6", "which_is": "C in Si(nPr)(OMe)3 (which has no bond to the surface), bonded to 3 H and C", "atoms_like_it_with_itself": 1, "bond_lengths_ang": {"H": [1.09, 1.09, 1.09], "C": [1.52]}, "height_over_the_clean_face's_outermost_heavy_atom_ang": 1.6, "binding_energy_eV": {"r²SCAN": 289.45, "HSE06": 289.46, "PBEsol": 289.44}, "shifts": [{"from": "free Si(nPr)(OMe)3's C bonded to 3 H and C", "eV": {"r²SCAN": -0.98, "HSE06": -0.98, "PBEsol": -1.01}, "initial-state_part_in_r²SCAN_eV": -0.33, "final-state_part_in_r²SCAN_eV": -0.65}], "in_r²SCAN": {"bader_charge_without_and_with_the_hole_e": [0.01, -1.11], "species'_gain_of_bader_electrons_with_the_hole": 0.04, "correction_for_the_hole's_images_already_included_eV": 2.53}}], "agreement_of_the_functionals": {"shifts_whose_sign_they_agree_on": 8, "shifts_whose_sign_they_disagree_on": 0, "their_mean_span": "0.06 eV, or 7% of the shifts' mean size"}, "clean_face's_top_atoms'_binding_energies_in_r²SCAN_eV": ["C bonded to 3 H and Si, 0.7 Å deep: 289.31", "Si bonded to 3 O and C, 1.6 Å deep: 107.43", "O bonded to 2 Si, 1.6 Å deep: 537.11", "Si bonded to 2 O and 2 C, 1.8 Å deep: 106.66", "Si bonded to 4 O, 2.1 Å deep: 108.08"], "structure": {"about": "In Å, with z along the outward normal. The atoms with lines are numbered, and the rest of the species and the slab's nearest atoms follow.", "cell_ang": [[12.048, 0.0, 0.0], [-0.184, 12.041, 0.0], [0.0, 0.0, 24.0]], "atoms": ["Si1 0.00 0.00 0.00", "O2 0.61 1.17 0.96", "C3 0.46 2.55 0.66", "C4 0.53 -1.63 0.70", "C5 -0.09 -2.83 -0.04", "C6 0.39 -4.17 0.50", "H -0.05 -5.00 -0.04", "H 1.48 -4.25 0.41", "H 0.14 -4.27 1.56", "H 0.16 -2.77 -1.10", "H -1.18 -2.78 0.02", "H 0.27 -1.67 1.76", "H 1.62 -1.69 0.66", "C -2.45 -0.11 1.05", "O -1.64 0.08 -0.09", "H -2.50 -1.17 1.32", "H -3.46 0.22 0.82", "H -2.09 0.46 1.91", "H 1.07 3.12 1.35", "H 0.78 2.77 -0.37", "H -0.58 2.86 0.78", "C 0.01 -0.22 -2.72", "O 0.54 0.31 -1.51", "H 0.42 -1.21 -2.92", "H -1.08 -0.28 -2.68", "H 0.30 0.45 -3.53", "H 2.84 0.12 -1.03", "H 3.90 -1.08 -0.28", "H -4.20 -1.25 -1.13", "O 1.35 -4.44 -2.64", "H -4.06 2.45 -0.42", "H -3.01 -2.35 -1.82", "H -2.46 2.68 -1.12", "O 2.83 -2.40 -2.61", "O -1.76 1.54 -4.90", "H -3.47 1.37 -1.69", "O -0.43 -3.44 -4.32", "H 2.91 2.27 -2.12", "O -1.42 -1.10 -5.37", "O -0.94 -5.52 -2.71", "C -3.49 2.40 -1.35", "C 3.83 -0.34 -1.09", "H 3.94 2.85 -0.80", "H 3.29 3.99 -1.98", "Si 0.17 -4.80 -3.65", "H -4.32 -2.99 -0.82", "H 4.08 -5.02 -1.43", "C 3.70 2.98 -1.85", "C -4.07 -2.23 -1.57", "Si -2.13 0.28 -5.90"]}, "run_times": ["the ground state of a slab in VASP, in PBEsol and then r²SCAN and then HSE06, with its answer to a field (139 atoms): 1,555 s on 16 vCPUs (AMD EPYC).", "a core hole of a slab in VASP, in PBEsol and then r²SCAN and then HSE06, 6 runs (139 atoms): 449 to 869 s each on 16 vCPUs (AMD EPYC, Intel Xeon)."]}